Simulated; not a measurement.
{"material": "amorphous SiO₂/largely crystalline HfO₂ with an oxide layer of 75% Ge and 25% B", "family": "dipole layers between amorphous silica and largely crystalline hafnia", "design": {"dopant": "Ge", "codopant": "B", "share": 25}, "added_cations_1e14_per_cm2": {"B": 1.81, "Ge": 5.44}, "method": "Learned potentials made this structure. NEP89 quenched the two films, and PET-MAD relaxed them, and then, with every mass set to 25 u, melted the middle of the stack at 5000 K, held it at 3200 K for 4.5 ps, cooled it to 1400 K in 9 ps and then to 100 K, and relaxed it. r²SCAN at 500 eV (PAW, Γ point, dipole correction) then relaxed it for up to 12 steps, towards 0.12 eV/Å. Atoms tagged 0 stayed where the potentials put them, and those tagged 2 moved as one body. The undoped stacks' and crystalline oxides' values were calculated beforehand in the DFT code, with the same PAW files. A threshold shift is the vacuum step of a blank, which is the same stack with a layer of HfO₂, less this stack's.", "check_against_measurements": "This method missed its check: for six elements, differences between mean shifts were 0.32 V off, where 0.25 was allowed and predicting no change gives 0.44. That supports a large change's direction, and not its size. The other quantities are unchecked. No measured shift was compared for B. No measured shift was compared for Ge.", "limits": "There is no silicon channel, gate metal or fixed charge, and the layer was put at the interface by hand. The potentials have no explicit long-range electrostatics. PET-MAD's energies favour large dipoles more than r²SCAN's do, so it probably exaggerates differences between layers. The slab's free faces can set its gap. The melt's height is fixed by an assumed volume for each oxide, which the added thickness mostly repeats.", "note": "This is one small glass. Its step scatters from glass to glass by 0.6 to 1.2 V, depending on the layer, so only the mean of many is a prediction. A state's shares are as the DFT code divides it among the atoms, and another division would give other shares.", "zero_of_the_shifts": "The blank only adds HfO₂ to HfO₂, which should shift nothing, yet its vacuum step lies 0.26 ± 0.05 V from that of the stack with no layer, for an unknown cause. So the zero of these shifts is unsure by about that much, and those from the blank were mostly more negative than the measured ones. This layer's mean shift is negative from the blank and positive from the stack with no layer, so the calculation doesn't show which way it moves a threshold.", "threshold_shift_of_all_cells_V": {"mean": -0.161, "standard_error": 0.087, "cells": 124, "mean_from_the_stack_with_no_layer": 0.099}, "r2SCAN": {"vacuum_step_hafnia_less_silica_eV": -3.028, "slab_gap_eV": 2.984, "highest_filled_state_shares": {"O": 0.95, "Si": 0.03, "Hf": 0.02, "Ge": 0.0, "B": 0.0}, "lowest_empty_state_shares": {"O": 0.47, "Si": 0.0, "Hf": 0.44, "Ge": 0.09, "B": 0.0}, "threshold_shift_V": 1.199, "largest_force_left_eV_per_angstrom": 0.042, "dopants": {"B": {"effective_coordination_number": 2.9, "oxygen_bond_angstrom": 1.371, "share_of_its_oxygens_on_Si": 0.17, "share_of_its_oxygens_on_Hf": 0.33}, "Ge": {"effective_coordination_number": 3.93, "oxygen_bond_angstrom": 1.746, "share_of_its_oxygens_on_Si": 0.23, "share_of_its_oxygens_on_Hf": 0.59}}, "Si_O_Si_bridges": 43, "oxygens_on_one_Si": 10, "O_O_bonds": 0}, "structure_from_the_learned_potentials": {"cell_angstrom": [10.5, 10.5, 29.0], "elements": "O O Si O O Si O O O O Si Si O Si O O Si Si Si O Si O O O Si Si O O O O Si Si O O O O Si O O O O O Si O Si Si O Si O O O O Si O O O O O O O O Si O Si Si Si O O Si O O O O O Hf O O O O O O Hf Hf Hf Hf O Hf Hf O O O O O O O Hf O Hf O O O O O O Hf O Hf Hf O O Hf O Hf O O O O O Hf Hf Hf O O Hf O O O Hf O O O Hf Hf O O Hf O O O O Hf Hf O O Ge B O O Ge O Ge O O O O Ge Ge O Ge O O O B O O O O", "tags": "10011100110111100111001010010100011010000001010000110001011001111111010121122121211112211111222221211221122211222122111111112222111221221211222211111111111111111111111", "positions_angstrom": [[0.034, 5.856, 10.551], [4.109, 6.675, 7.408], [1.584, 4.051, 7.932], [9.311, 9.761, 12.156], [6.634, 5.053, 11.198], [1.078, 4.673, 10.846], [2.352, 7.379, 5.655], [8.678, 5.124, 7.549], [3.2, 1.837, 10.193], [8.768, 3.524, 9.642], [1.629, 8.667, 6.376], [7.774, 5.599, 12.145], [0.13, 7.514, 12.704], [1.459, 8.692, 9.582], [6.766, 10.215, 12.076], [1.655, 8.47, 8.002], [7.398, 9.168, 8.464], [3.049, 6.707, 11.538], [8.183, 0.003, 11.325], [2.887, 3.402, 17.313], [3.836, 0.393, 6.233], [2.869, 3.189, 7.464], [3.275, 7.358, 13.002], [0.127, 3.354, 7.767], [2.962, 7.545, 16.688], [7.943, 5.652, 6.185], [7.91, 9.407, 5.364], [10.453, 8.404, 10.117], [6.96, 10.434, 7.544], [2.348, 7.733, 10.52], [5.672, 6.67, 7.828], [6.789, 10.482, 5.924], [5.194, 10.15, 5.683], [2.073, 10.192, 9.665], [4.383, 9.894, 13.071], [5.534, 3.272, 6.59], [10.031, 7.254, 11.236], [0.074, 8.82, 5.888], [6.182, 8.06, 8.524], [6.534, 6.389, 6.497], [7.602, 4.289, 5.312], [2.514, 9.981, 5.981], [3.943, 3.288, 6.234], [4.643, 10.185, 10.343], [9.007, 8.393, 6.09], [5.222, 0.058, 11.847], [3.984, 0.674, 7.839], [2.973, 6.073, 6.402], [8.116, 2.613, 7.215], [3.692, 1.853, 5.479], [0.303, 3.313, 11.322], [1.849, 4.32, 9.486], [9.042, 3.619, 8.063], [3.614, 4.779, 5.58], [7.008, 1.477, 5.279], [4.461, 6.454, 10.791], [8.846, 6.849, 5.538], [2.223, 5.327, 11.801], [8.664, 4.228, 12.273], [8.65, 8.45, 7.689], [5.913, 5.393, 8.796], [3.494, 0.445, 9.425], [8.589, 1.61, 11.331], [9.171, 3.12, 11.17], [3.946, 2.575, 11.419], [5.342, 5.192, 10.324], [8.445, 6.907, 11.439], [4.463, 3.904, 10.699], [7.038, 2.917, 6.049], [7.907, 9.842, 9.843], [1.665, 5.462, 7.153], [5.183, 1.68, 11.933], [0.519, 6.014, 23.714], [6.354, 10.032, 16.363], [2.459, 4.245, 19.68], [8.159, 7.756, 21.706], [5.439, 0.76, 21.901], [2.973, 1.703, 15.01], [8.204, 2.504, 23.66], [1.516, 9.452, 19.721], [0.514, 2.515, 23.72], [5.487, 9.652, 18.069], [2.698, 7.894, 19.606], [10.264, 9.19, 13.814], [5.472, 6.141, 18.112], [0.512, 9.517, 23.721], [6.912, 4.255, 23.287], [8.016, 7.873, 19.504], [6.534, 7.848, 18.053], [8.963, 0.928, 17.896], [4.08, 9.562, 19.98], [10.396, 2.814, 16.313], [8.159, 4.253, 21.702], [8.204, 9.501, 23.666], [5.439, 4.26, 21.897], [1.661, 7.766, 23.292], [0.189, 0.762, 21.904], [2.558, 0.572, 19.57], [2.909, 7.772, 21.705], [4.046, 2.567, 19.924], [6.865, 2.573, 20.256], [8.159, 0.752, 21.708], [5.439, 7.763, 21.899], [9.327, 2.471, 20.051], [7.844, 4.355, 19.648], [0.187, 7.765, 21.905], [4.324, 2.511, 22.186], [6.91, 7.756, 23.29], [1.622, 9.814, 13.617], [8.075, 7.78, 15.579], [1.659, 0.765, 23.295], [8.209, 6.0, 23.661], [9.575, 2.51, 22.189], [4.074, 7.978, 17.86], [5.763, 2.508, 23.714], [2.955, 9.517, 23.665], [0.741, 4.264, 18.674], [5.979, 4.084, 18.365], [0.213, 6.178, 18.29], [7.934, 0.687, 16.13], [10.48, 2.401, 18.345], [10.357, 8.271, 15.684], [2.474, 4.028, 14.568], [7.988, 0.714, 19.673], [2.91, 4.263, 21.701], [2.96, 6.015, 23.656], [2.957, 2.518, 23.663], [9.577, 6.009, 22.188], [0.779, 5.487, 16.445], [6.178, 5.764, 16.285], [8.807, 4.086, 17.918], [9.573, 9.512, 22.192], [6.908, 0.755, 23.292], [9.198, 9.509, 20.08], [5.766, 6.009, 23.711], [4.327, 6.012, 22.183], [9.306, 6.039, 19.937], [0.189, 4.26, 21.903], [1.534, 6.206, 19.86], [3.996, 5.821, 19.66], [1.664, 4.263, 23.29], [4.322, 9.512, 22.19], [5.762, 9.508, 23.718], [2.91, 0.769, 21.708], [2.236, 4.659, 16.148], [9.253, 7.881, 16.298], [1.563, 2.327, 19.836], [1.374, 1.01, 17.65], [7.429, 6.198, 15.187], [6.268, 1.149, 18.322], [2.739, 1.641, 16.74], [9.124, 0.051, 14.82], [9.229, 7.542, 17.708], [6.768, 9.591, 19.664], [3.022, 2.661, 12.773], [3.088, 8.931, 13.71], [8.888, 3.672, 16.147], [7.041, 6.094, 13.511], [5.573, 2.555, 19.071], [6.804, 6.076, 19.698], [3.421, 5.968, 16.511], [1.687, 7.61, 17.708], [2.826, 2.785, 14.105], [3.176, 8.525, 15.46], [8.848, 5.164, 15.306], [3.798, 0.641, 17.761], [7.589, 2.593, 15.742]]}, "structure_after_r2SCAN": {"cell_angstrom": [10.5, 10.5, 29.0], "elements": "O O Si O O Si O O O O Si Si O Si O O Si Si Si O Si O O O Si Si O O O O Si Si O O O O Si O O O O O Si O Si Si O Si O O O O Si O O O O O O O O Si O Si Si Si O O Si O O O O O Hf O O O O O O Hf Hf Hf Hf O Hf Hf O O O O O O O Hf O Hf O O O O O O Hf O Hf Hf O O Hf O Hf O O O O O Hf Hf Hf O O Hf O O O Hf O O O Hf Hf O O Hf O O O O Hf Hf O O Ge B O O Ge O Ge O O O O Ge Ge O Ge O O O B O O O O", "tags": "10011100110111100111001010010100011010000001010000110001011001111111010121122121211112211111222221211221122211222122111111112222111221221211222211111111111111111111111", "positions_angstrom": [[0.107, 5.855, 10.509], [4.109, 6.675, 7.408], [1.584, 4.051, 7.932], [9.419, 9.815, 12.082], [6.573, 5.027, 11.314], [1.155, 4.692, 10.835], [2.352, 7.379, 5.655], [8.678, 5.124, 7.549], [3.219, 1.822, 10.152], [8.79, 3.562, 9.643], [1.629, 8.667, 6.376], [7.853, 5.634, 12.018], [0.049, 7.483, 12.65], [1.497, 8.694, 9.572], [6.888, 10.294, 12.023], [1.655, 8.47, 8.002], [7.398, 9.168, 8.464], [3.107, 6.733, 11.528], [8.291, 0.049, 11.254], [3.664, 3.72, 17.117], [3.836, 0.393, 6.233], [2.869, 3.189, 7.464], [3.357, 7.405, 12.984], [0.127, 3.354, 7.767], [3.603, 7.861, 16.51], [7.943, 5.652, 6.185], [7.91, 9.407, 5.364], [10.486, 8.417, 10.077], [6.96, 10.434, 7.544], [2.376, 7.727, 10.51], [5.672, 6.67, 7.828], [6.789, 10.482, 5.924], [5.194, 10.15, 5.683], [2.132, 10.173, 9.698], [4.551, 10.022, 12.947], [5.534, 3.272, 6.59], [10.042, 7.245, 11.137], [0.074, 8.82, 5.888], [6.182, 8.06, 8.524], [6.534, 6.389, 6.497], [7.602, 4.289, 5.312], [2.514, 9.981, 5.981], [3.943, 3.288, 6.234], [4.753, 10.22, 10.254], [9.007, 8.393, 6.09], [5.369, 0.155, 11.712], [3.984, 0.674, 7.839], [2.973, 6.073, 6.402], [8.116, 2.613, 7.215], [3.692, 1.853, 5.479], [0.382, 3.334, 11.321], [1.899, 4.321, 9.476], [9.042, 3.619, 8.063], [3.614, 4.779, 5.58], [7.008, 1.477, 5.279], [4.524, 6.502, 10.798], [8.846, 6.849, 5.538], [2.284, 5.357, 11.8], [8.739, 4.278, 12.212], [8.65, 8.45, 7.689], [5.913, 5.393, 8.796], [3.531, 0.433, 9.4], [8.693, 1.646, 11.3], [9.261, 3.15, 11.139], [4.038, 2.618, 11.266], [5.37, 5.228, 10.314], [8.446, 6.884, 11.162], [4.458, 3.943, 10.508], [7.038, 2.917, 6.049], [7.973, 9.866, 9.804], [1.665, 5.462, 7.153], [5.327, 1.779, 11.751], [1.336, 6.36, 23.483], [7.033, 10.361, 16.162], [3.234, 4.582, 19.463], [8.976, 8.102, 21.474], [6.256, 1.106, 21.669], [3.501, 1.942, 14.838], [9.02, 2.85, 23.429], [2.287, 9.803, 19.557], [1.33, 2.861, 23.488], [6.201, 9.995, 17.867], [3.429, 8.221, 19.402], [10.462, 9.248, 13.663], [6.205, 6.497, 17.927], [1.329, 9.863, 23.489], [7.728, 4.601, 23.056], [8.747, 8.223, 19.288], [7.226, 8.204, 17.877], [9.706, 1.306, 17.667], [4.856, 9.902, 19.763], [11.168, 3.176, 16.092], [8.976, 4.599, 21.471], [9.02, 9.847, 23.434], [6.255, 4.606, 21.666], [2.478, 8.112, 23.06], [1.005, 1.108, 21.672], [3.328, 0.915, 19.373], [3.726, 8.118, 21.473], [4.851, 2.905, 19.71], [7.652, 2.912, 20.049], [8.976, 1.098, 21.476], [6.255, 8.109, 21.668], [10.115, 2.833, 19.814], [8.629, 4.713, 19.422], [1.003, 8.111, 21.673], [5.14, 2.857, 21.955], [7.726, 8.102, 23.059], [1.794, 9.846, 13.304], [8.826, 8.083, 15.254], [2.476, 1.111, 23.063], [9.025, 6.346, 23.429], [10.391, 2.856, 21.958], [4.752, 8.343, 17.627], [6.579, 2.854, 23.483], [3.771, 9.863, 23.434], [1.543, 4.582, 18.429], [6.771, 4.446, 18.182], [0.93, 6.457, 18.067], [8.563, 1.088, 15.956], [11.254, 2.736, 18.11], [11.069, 8.566, 15.592], [3.294, 4.318, 14.38], [8.766, 1.06, 19.444], [3.727, 4.609, 21.47], [3.776, 6.361, 23.424], [3.774, 2.864, 23.432], [10.393, 6.355, 21.957], [1.548, 5.822, 16.21], [6.964, 6.099, 16.167], [9.624, 4.546, 17.679], [10.389, 9.858, 21.96], [7.725, 1.101, 23.06], [9.971, 9.853, 19.841], [6.583, 6.355, 23.48], [5.143, 6.358, 21.952], [10.084, 6.361, 19.749], [1.005, 4.606, 21.672], [2.289, 6.509, 19.658], [4.773, 6.191, 19.501], [2.481, 4.609, 23.058], [5.139, 9.858, 21.959], [6.578, 9.854, 23.487], [3.726, 1.115, 21.477], [3.005, 4.977, 15.937], [9.946, 8.144, 16.119], [2.352, 2.68, 19.65], [2.128, 1.333, 17.491], [8.111, 6.49, 14.956], [7.042, 1.503, 18.085], [3.476, 1.963, 16.561], [9.664, 0.344, 14.661], [9.846, 7.757, 17.495], [7.536, 9.956, 19.444], [3.169, 2.782, 12.636], [3.277, 9.045, 13.542], [9.674, 4.06, 15.908], [7.37, 6.271, 13.435], [6.37, 2.907, 18.849], [7.58, 6.43, 19.498], [4.155, 6.303, 16.354], [2.368, 7.914, 17.57], [3.309, 3.014, 13.945], [3.635, 8.834, 15.276], [9.582, 5.528, 15.024], [4.556, 0.979, 17.563], [8.332, 3.018, 15.573]]}, "run_times": ["melt and quench of 2 cells with the learned potential PET-MAD, 64 runs (167 atoms): 2,628 to 5,734 s each on 4 vCPUs (AMD EPYC, Intel Xeon).", "r²SCAN relaxation, 127 runs (167 atoms): 89 to 947 s each on 16 vCPUs (AMD EPYC, Intel Xeon).", "HSE06 single point, 4 runs (167 atoms): 550 to 1,149 s each on 16 vCPUs (AMD EPYC, Intel Xeon)."]}